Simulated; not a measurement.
{"formula": "ThCo2SiC", "space_group": "Cmcm", "property": "electric field gradients and quadrupole couplings", "method": {"name": "r²SCAN", "program": "dft", "known_error": "In our tests on 74 crystals, none a known magnet or with a U, 83 quadrupole couplings lay typically 10% from the measured ones, but small ones can be far off, and in four salts with nearly degenerate d orbitals Fe's Mössbauer splittings were mostly 1.6 to 3 times too large."}, "notes": ["The gradients are for atoms at rest. Vzz is the tensor's principal value of largest size. A coupling is the size of eQVzz/h, for the isotope's tabulated quadrupole moment Q (Stone, IAEA, INDC(NDS)-0833, 2021).", "Spin–orbit coupling is left out, which can move the gradients at and beside Th. In our tests it moved some heavy elements' by next to nothing, and Bi's in Bi₂Se₃ by over half.", "We haven't compared a gradient at Th with measurement, so the known error doesn't cover it.", "The gradients are those of the magnetic state, whose order, uneven filling of the orbitals or slight distortion can give a site a gradient or an asymmetry that the structure's symmetry forbids. Where it makes a site's atoms differ, the largest is given. An NQR line leaves out the hyperfine field of that order, which would split it.", "The remaining notes are on the crystal's structure and ground state.", "r²SCAN puts the magnetic metals Cr, Fe and Co too low in energy beside many of their compounds, so one that has been made can seem unstable, most of all where that element is among its competing phases.", "r²SCAN can give a metal moments that are too large, or that the real one lacks, and can choose the wrong order."], "caution": "Some of these results are doubtful; see the notes after them.", "structure": {"cell": {"a": 3.869, "b": 10.764, "c": 6.741}, "sites": [["Th", "4c", 0, 0.4419, 0.25], ["Co", "8f", 0, 0.1644, 0.0573], ["Si", "4c", 0, 0.7229, 0.25], ["C", "4a", 0, 0, 0]], "relaxed_in": "r²SCAN", "starting_structure": "a calculated one from the Alexandria database"}, "values": {"sites": {"Th": {"Vzz_1e21_V_per_m2": -22.4, "asymmetry": 0.13, "isotope": "229Th", "quadrupole_coupling_size_MHz": 1682, "highest_NQR_line_MHz": 503}, "Co": {"Vzz_1e21_V_per_m2": 2.83, "asymmetry": 0.17, "Vzz_axis": "at 28° to its shortest bond (to C)", "isotope": "59Co", "quadrupole_coupling_size_MHz": 28.7, "highest_NQR_line_MHz": 6.13}, "Si": {"Vzz_1e21_V_per_m2": 1.22, "asymmetry": 0.93}, "C": {"Vzz_1e21_V_per_m2": -1.97, "asymmetry": 0.61}}}, "ground_state": {"method": "r²SCAN", "program": "dft", "energy_above_hull_meV_per_atom": 43, "magnetic_order": "antiferromagnetic"}, "notes_on_the_results": {"notes": ["By Löwdin's projections, Co's d orbitals hold 7.82 electrons, and dxy + dx²−y² − (dxz + dyz)/2 − dz² is +0.23, with z along the axis of Vzz. These counts move charge from anions to cations, so they compare only between sites with like neighbours, and to about 0.03 electron. A positive imbalance makes Vzz more positive, but uneven p orbitals, which aren't counted, often outweigh it.", "At Th, Si and C, a coarser mesh of k-points may change the gradient by up to a quarter, or by 0.04 × 10²¹ V/m² where it is small.", "Where the asymmetry is near 1, Vzz's sign and axis say little."]}, "run_times": {"this_property": ["r²SCAN single point with electric field gradients, 2 runs (20 atoms, spin-polarised): 95 s (336 k-points) and 2.5 min (672 k-points) on 16 vCPUs (Intel Xeon).", "r²SCAN single point (20 atoms, 336 k-points, spin-polarised): 63 s on 16 vCPUs (Intel Xeon).", "Together these used 83 vCPU-minutes."]}}